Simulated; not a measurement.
{"fragment": "C2H4", "formula": "C2H4", "covered_by": "Si*, 18 in the cell, or 15.6 a nm²", "face": "NiSi₂(111)", "about": "Part of a network of reactions for the thermal atomic layer deposition of NiSi2 on itself. The slab was cut from the crystal at rev-vdW-DF2's lattice (a = 5.437 Å), and is 10.9 Å thick, with its lowest 50% of atoms held and Si outermost. In rev-vdW-DF2 it had the lowest surface energy of 18 endings of 9 low-index faces that aren't polar, each in its smallest cell, at chemical potentials midway between those of the film's equilibria with its two neighbouring solids. In rev-vdW-DF2's tests of this slab with Cl, CO and an adatom, a finer k-mesh than the energies' moved an energy of adsorption by up to 0.02 eV (2.5%), a wider cell (where the site was the same) by 0.009 eV (1.1%), and more held layers by 0.01 eV (1.2%), where the percentages are of those energies' mean size.", "method": "Plane-wave PAW DFT in our DFT code. rev-vdW-DF2 made the structures and vibrations, from starts that learned potentials proposed, and r²SCAN+rVV10, optB88-vdW and RPBE are single points on those structures. optB88-vdW is close kin to rev-vdW-DF2, so their agreement shows little. RPBE has no dispersion, so it binds large fragments too weakly, to the slab and to each other. A star marks what is adsorbed. Energies are electronic, with no zero-point energy unless they say so. PET-MAD ran with D3 dispersion. The slab is Ni36Si72, with its lowest 54 atoms held, in a cell of 1.15 nm² by 30 Å, with a dipole correction. Its k-mesh is 2×2 shifted for structures and 3×3 shifted for energies, which are extrapolated from a Gaussian smearing of 0.2 eV. Each energy had a search for lower electronic states. rev-vdW-DF2's also tested for a magnet, and the other methods have spin only where it found one. In a bond or a structure the slab's atoms are marked (s) and the layer's (l), and z is from the slab's highest atom under the layer alone. Atoms count as bonded within 1.22 times the sum of their covalent radii plus 0.1 Å, and hollows of different stacking aren't told apart. Wavenumbers are with the slab held still, so by the reduced mass the stretch of a bond to one of its atoms is too low, by up to about half where that atom is much the lighter. The layer is held still too, so the stretch of a heavy atom's bond to one of its light atoms can be several times too low. The layer serves as the surface. Its atoms stay near their places in the lowest arrangement found in which all touch the slab, and none of the slab's moves by over about 1.8 Å. Each energy is taken against that layer alone. Whatever the equation names is added to the whole layer. Whether such a layer would form, or last at a process's temperature, isn't tested here.", "the_layer_alone_in_rev-vdW-DF2": {"copies_by_their_bonds": {"Si to 1 Ni and 3 Si": 9, "Si to 1 Si": 9}, "contacts_of_bonding_length_between_copies": {"Si–Si": 27}}, "known_errors": ["Against 9 binding energies of H, O and small molecules on Ru, Rh and Ir, derived from measurements, the mean absolute error was 0.33 eV (29% of the mean size) in rev-vdW-DF2, 0.49 (43%) in r²SCAN+rVV10, 0.33 (29%) in optB88-vdW and 0.29 (25%) in RPBE. In rev-vdW-DF2, all of them were too strong. RPBE's error is mostly that of NH₃ and two alkanes, which it binds too weakly or not at all. In rev-vdW-DF2, 7 differences between them of over 0.2 eV (0.61 on average) were 25% off, and 100% had the right sign. So rev-vdW-DF2 missed our pass mark (0.2 eV and 25%, with differences under 50% off and 85% right in sign). Trends between faces are barely tested. No measured case had a halogen, a precursor or a large ligand, or was on Mo or a compound.", "That check is of clean faces. Among spectators only two values were checked, water's binding among O on Ru and CO's barrier to burning among O on Rh (with 0.44 of a layer, against the measured 0.5), and the mean absolute error was 0.18 eV (20% of the mean size) in rev-vdW-DF2, 0.33 (37%) in r²SCAN+rVV10, 0.18 (21%) in optB88-vdW and 0.27 (30%) in RPBE. These are too few for a pass.", "A lower arrangement may exist. A fragment that is no step's reactant has seldom had such a start.", "Of 161 random states and tops on covered faces, a search twice as long from another seed found one lower by over 0.1 eV for 29 (18%), by 1.12 eV at most, and only a higher one for 25. It found one for 1 of the 2 that had none.", "In 14 random cases with no spin in the narrower cells, VASP's r²SCAN+rVV10 gave the saddles' heights over their two ends within 0.008 eV of this program's on average (1.0% of their mean size), and 0.04 eV at worst."], "search": "The learned potential PET-MAD relaxed 40 starts, and then 16 changes to the lowest. Another learned potential relaxed the lowest again, with more starts. DFT relaxed 2 of the proposed structures.", "reaction": "C2H4(g) → C2H4*", "its_energy_eV": {"covered": {"rev-vdW-DF2": -1.27, "r²SCAN+rVV10": -1.46, "optB88-vdW": -1.42, "RPBE": -0.76, "range": "0.70 eV, 57% of their mean size (0.19 eV without RPBE)", "signs": "agree"}, "clean": {"rev-vdW-DF2": -1.13, "r²SCAN+rVV10": -1.31, "optB88-vdW": -1.15, "RPBE": -0.57}}, "rise_from_the_clean_face_eV": {"rev-vdW-DF2": -0.13, "r²SCAN+rVV10": -0.15, "optB88-vdW": -0.27, "RPBE": -0.19, "range": "0.14 eV, 76% of their mean size (0.14 eV without RPBE)", "signs": "agree"}, "in_rev-vdW-DF2": {"bonded": "C to 1 Si (×2)", "bonded_on_the_clean_face": "C to 1 Si (×2)", "bonds_to_the_slab_Å": {"C1–Si(l)": [1.96], "C4–Si(l)": [1.93]}, "own_bonds_Å": {"C1–H2": 1.1, "C1–H3": 1.1, "C1–C4": 1.56, "C4–H5": 1.1, "C4–H6": 1.1}, "bader_charge_e": -1.14, "bader_charges_e": {"C1": -0.59, "H2": 0.02, "H3": 0.02, "C4": -0.62, "H5": 0.02, "H6": 0.02}, "work_function_eV": {"the_layer_alone": 4.77, "with_it": 4.35}, "structure_Å": "C1 0.00 0.00 4.51; H2 0.04 -1.03 4.90; H3 -0.90 0.48 4.93; C4 1.30 0.80 4.81; H5 2.02 0.23 5.41; H6 1.10 1.74 5.34; Si(l) -0.05 -0.01 2.55; Si(l) 1.96 1.15 3.03"}, "doubts": ["Some of these results are doubtful; see the notes after them."], "notes_on_the_results": {"doubts": ["C2H4* moves an atom of the slab or the layer by 1.37 Å, so it doesn't simply lie on the face as that was cut."]}, "run_times": ["a search for a fragment's layers with the learned potential PET-MAD (129 atoms): 3,088 s on 16 vCPUs (AMD EPYC).", "anneals by molecular dynamics, and relaxations with a learned potential, and not DFT (126 atoms): 99 s on one shared H100.", "relaxations with a learned potential, and not DFT, 2 runs (126 to 132 atoms): 1 to 9 s each on one shared H100.", "rev-vdW-DF2 relaxation of a slab in our DFT code, 4 runs (126 to 132 atoms): 89 to 182 s each on 16 vCPUs (AMD EPYC, Intel Xeon).", "rev-vdW-DF2 single point on a slab in our DFT code, with a search for lower electronic states, 4 runs (126 to 132 atoms): 62 to 525 s each on 16 vCPUs (AMD EPYC, Intel Xeon).", "a search for a fragment's poses with the learned potential PET-MAD (132 atoms): 311 s on 16 vCPUs (AMD EPYC).", "r²SCAN+rVV10 single point on a slab in our DFT code, with a search for lower electronic states, 2 runs (126 to 132 atoms): 443 to 610 s each on 16 vCPUs (Intel Xeon).", "optB88-vdW single point on a slab in our DFT code, with a search for lower electronic states, 2 runs (126 to 132 atoms): 106 to 143 s each on 16 vCPUs (AMD EPYC, Intel Xeon).", "RPBE single point on a slab in our DFT code, with a search for lower electronic states, 2 runs (126 to 132 atoms): 53 to 120 s each on 16 vCPUs (AMD EPYC).", "rev-vdW-DF2 force constants of an adsorbate by finite differences in our DFT code (132 atoms): 1,417 s on 16 vCPUs (Intel Xeon)."]}